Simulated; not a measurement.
{"formula": "Sc4SnSbN2", "space_group": "P-6m2", "property": "Mössbauer parameters", "of": {"nucleus": "121Sb"}, "method": {"name": "r²SCAN", "program": "dft", "known_error": "In our tests its isomer shifts missed 16 measured ones by 0.5 mm/s on average, and its quadrupole couplings missed 83 measured ones of various elements, three of them Sb's, by 10% in the median."}, "notes": ["The parameters are for atoms at rest. Velocities are for the γ ray of 37.13 keV. The coupling is eQVzz, for the ground level's tabulated quadrupole moment Q of −543 mb (Stone, IAEA, INDC(NDS)-0833, 2021).", "The isomer shift is against InSb, from the density at the nucleus by a straight line that is fitted to the measured shifts of 16 sites. In our tests that line put InSb itself at +0.47 mm/s, and not at zero. How well it ranks similar crystals hasn't been tested.", "Spin–orbit coupling is left out, which can move the gradients at and beside Sn and Sb. In our tests it moved some heavy elements' by next to nothing, and Bi's in Bi₂Se₃ by over half."], "values": {"sites": {"Sb": {"isomer_shift_mm_per_s": -0.33, "quadrupole_coupling_mm_per_s": 12.64, "Vzz_1e21_V_per_m2": -28.8, "asymmetry": 0, "Vzz_axis": "along c"}}}, "structure": {"cell": {"a": 3.318, "c": 14.183}, "sites": [["Sc", "2g", 0, 0, 0.3352], ["Sc", "2h", "1/3", "2/3", 0.1698], ["Sn", "1a", 0, 0, 0], ["Sb", "1d", "1/3", "2/3", 0.5], ["N", "2i", "2/3", "1/3", 0.2533]], "relaxed_in": "r²SCAN", "starting_structure": "a calculated one from the Open Quantum Materials Database"}, "ground_state": {"method": "r²SCAN", "program": "dft", "energy_above_hull_meV_per_atom": 138, "magnetic_order": "none"}, "notes_on_the_results": {"notes": ["By Löwdin's projections, Sb's valence shell holds 1.65 s and 3.67 p electrons, of which the p orbital along the axis of Vzz holds 1.44 electrons, and the two across it 1.11 each on average. These counts move charge from anions to cations, so they compare only between sites with like neighbours, and to about 0.03 electron. In our tests such counts followed large changes of a gradient, but not always those of about 10%. In a few test crystals an s electron was worth about −19 mm/s of shift, and a p electron +1."]}, "run_times": {"this_property": ["r²SCAN single point with electric field gradients (8 atoms, 3,750 k-points): 30 s on 16 vCPUs (Intel Xeon).", "r²SCAN single point with electric field gradients (8 atoms, 1,805 k-points): 35 s on 4 vCPUs (Intel Xeon).", "r²SCAN single point (8 atoms, 900 k-points): 35 s on 4 vCPUs (Intel Xeon).", "Together these used 13 vCPU-minutes."]}}